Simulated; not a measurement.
{"series": "Wet etching by H₃PO₄, with 4 further water molecules: Si–OSi(OH)₃, with OH or F on the centre", "what_changes": "the number of F groups on the centre", "about": "These values are gathered from the members' own records, and the series may have further members that aren't given here. A pair of members is compared in the methods that have both. The methods disagree on it if two put it in opposite orders, each by more than any stated margin, and it's otherwise too close to tell if one is within that margin. Signs are counted likewise. A percentage is null where the mean size is within the margin. Agreement between methods doesn't show that they're right.", "quantities": [{"quantity": "the free-energy barrier at 25 °C, in kJ/mol, as the largest rise from the separate reactants, their complex or an intermediate", "methods_and_checks": ["Each cluster is a free molecule, whose name gives the bond that breaks after a dash, or as atoms 1 and 2 of its SMILES, and one step's rate isn't a film's etch rate. The functionals' values are def2-TZVPD single points by PySCF 2.15.1, in SMD water unless another continuum is named, on B3LYP-D4's structures, which a learned potential proposed, and with B3LYP-D4's vibrations. Any CCSD(T) is Psi4 1.11's DLPNO, with MP2's correction to the basis limit and ωB97M-V's solvation. The separate reactants are the cluster alone, and the etchant with its waters, each at 1 mol/L but for water, which is pure. Every method's barrier is along the path whose top is the lowest found by ωB97M-V, though it may start from a minimum beside that path, and every method's highest free energy is on that same path, which needn't be the lowest by the other methods. These calculations missed their check against measurements. ωB97M-V's barriers are 13 kJ/mol (17%) off on average for molecules in water, and order 49 of 53 clearly different pairs rightly, but its differences are about as far off as the measured ones are large. Against films' etch rates it's 27 kJ/mol (30%) off for Si, Ge and their compounds, and 44 (54%) too low for metals' oxides. It orders only 24 of 35 clear pairs of films rightly, and wrongly makes nitride faster than silica in dilute HF, and Ge slower than Si in H₂O₂."], "members": [{"member": "Si(OH)₃–OSi(OH)₃", "note": "Associative.", "ωB97M-V": 75.0, "LC-ωPBE-D3(BJ)": 68.2, "ωB97M-V in C-PCM": 76.2}, {"member": "Si(OH)₂F–OSi(OH)₃", "note": "Associative.", "ωB97M-V": 61.6, "PBE0-D3(BJ)": 56.1, "r²SCAN-D4": 53.1, "LC-ωPBE-D3(BJ)": 58.9, "ωB97M-V in C-PCM": 67.4}, {"member": "SiF₃–OSi(OH)₃", "note": "Associative. Its record lists a doubt.", "ωB97M-V": 40.8, "PBE0-D3(BJ)": 42.1, "r²SCAN-D4": 36.2, "LC-ωPBE-D3(BJ)": 38.7, "ωB97M-V in C-PCM": 52.7}]}, {"quantity": "the path's highest free energy above the separate reactants at 25 °C, in kJ/mol", "methods_and_checks": ["Each cluster is a free molecule, whose name gives the bond that breaks after a dash, or as atoms 1 and 2 of its SMILES, and one step's rate isn't a film's etch rate. The functionals' values are def2-TZVPD single points by PySCF 2.15.1, in SMD water unless another continuum is named, on B3LYP-D4's structures, which a learned potential proposed, and with B3LYP-D4's vibrations. Any CCSD(T) is Psi4 1.11's DLPNO, with MP2's correction to the basis limit and ωB97M-V's solvation. The separate reactants are the cluster alone, and the etchant with its waters, each at 1 mol/L but for water, which is pure. Every method's barrier is along the path whose top is the lowest found by ωB97M-V, though it may start from a minimum beside that path, and every method's highest free energy is on that same path, which needn't be the lowest by the other methods. These calculations missed their check against measurements. ωB97M-V's barriers are 13 kJ/mol (17%) off on average for molecules in water, and order 49 of 53 clearly different pairs rightly, but its differences are about as far off as the measured ones are large. Against films' etch rates it's 27 kJ/mol (30%) off for Si, Ge and their compounds, and 44 (54%) too low for metals' oxides. It orders only 24 of 35 clear pairs of films rightly, and wrongly makes nitride faster than silica in dilute HF, and Ge slower than Si in H₂O₂."], "members": [{"member": "Si(OH)₃–OSi(OH)₃", "ωB97M-V": 75.0, "PBE0-D3(BJ)": 63.1, "r²SCAN-D4": 57.0, "LC-ωPBE-D3(BJ)": 68.2, "ωB97M-V in C-PCM": 76.2}, {"member": "Si(OH)₂F–OSi(OH)₃", "ωB97M-V": 61.6, "PBE0-D3(BJ)": 55.3, "r²SCAN-D4": 49.8, "LC-ωPBE-D3(BJ)": 58.9, "ωB97M-V in C-PCM": 67.4}, {"member": "SiF₃–OSi(OH)₃", "ωB97M-V": 40.8, "PBE0-D3(BJ)": 42.1, "r²SCAN-D4": 34.1, "LC-ωPBE-D3(BJ)": 38.7, "ωB97M-V in C-PCM": 52.7}], "agreement": {"margin": 4.0, "all methods": {"on_each_member's_sign": {"agree": 3, "disagree": 0}, "on_each_pair's_order": {"agree": 3, "disagree": 0}}, "PBE0-D3(BJ) against ωB97M-V": {"on_each_member's_sign": {"agree": 3, "disagree": 0}, "on_each_pair's_order": {"agree": 3, "disagree": 0}, "mean_difference": -5.63, "mean_absolute_difference_as_percent_of_the_mean_size": 11.0, "mean_absolute_difference_in_changes_between_members_as_percent_of_their_mean_size": 38.6}, "r²SCAN-D4 against ωB97M-V": {"on_each_member's_sign": {"agree": 3, "disagree": 0}, "on_each_pair's_order": {"agree": 3, "disagree": 0}, "mean_difference": -12.2, "mean_absolute_difference_as_percent_of_the_mean_size": 20.6, "mean_absolute_difference_in_changes_between_members_as_percent_of_their_mean_size": 33.0}, "LC-ωPBE-D3(BJ) against ωB97M-V": {"on_each_member's_sign": {"agree": 3, "disagree": 0}, "on_each_pair's_order": {"agree": 3, "disagree": 0}, "mean_difference": -3.87, "mean_absolute_difference_as_percent_of_the_mean_size": 6.5, "mean_absolute_difference_in_changes_between_members_as_percent_of_their_mean_size": 13.7}, "ωB97M-V in C-PCM against ωB97M-V": {"on_each_member's_sign": {"agree": 3, "disagree": 0}, "on_each_pair's_order": {"agree": 3, "disagree": 0}, "mean_difference": 6.3, "mean_absolute_difference_as_percent_of_the_mean_size": 10.7, "mean_absolute_difference_in_changes_between_members_as_percent_of_their_mean_size": 31.3}}}, {"quantity": "the free energy of the whole reaction with the neutral reagent, between separate molecules with no explicit water at 25 °C, in kJ/mol", "methods_and_checks": ["Each cluster is a free molecule, whose name gives the bond that breaks after a dash, or as atoms 1 and 2 of its SMILES, and one step's rate isn't a film's etch rate. The functionals' values are def2-TZVPD single points by PySCF 2.15.1, in SMD water unless another continuum is named, on B3LYP-D4's structures, which a learned potential proposed, and with B3LYP-D4's vibrations. Any CCSD(T) is Psi4 1.11's DLPNO, with MP2's correction to the basis limit and ωB97M-V's solvation. The separate reactants are the cluster alone, and the etchant with its waters, each at 1 mol/L but for water, which is pure.", "Against eight measured equilibria, ωB97M-V's net reactions are 28 kJ/mol (109%) too favourable for the four in which HF replaces a borate's OH, and 6 (47%) off on average for the rest."], "members": [{"member": "Si(OH)₃–OSi(OH)₃", "ωB97M-V": 7.5, "PBE0-D3(BJ)": 7.2, "r²SCAN-D4": 7.6, "LC-ωPBE-D3(BJ)": 7.4, "CCSD(T)": 7.5, "ωB97M-V in C-PCM": 6.6}, {"member": "Si(OH)₂F–OSi(OH)₃", "ωB97M-V": 15.3, "PBE0-D3(BJ)": 15.3, "r²SCAN-D4": 15.9, "LC-ωPBE-D3(BJ)": 15.0, "CCSD(T)": 15.6, "ωB97M-V in C-PCM": 17.3}, {"member": "SiF₃–OSi(OH)₃", "ωB97M-V": 23.7, "PBE0-D3(BJ)": 23.8, "r²SCAN-D4": 23.9, "LC-ωPBE-D3(BJ)": 24.0, "CCSD(T)": 24.0, "ωB97M-V in C-PCM": 25.8}], "agreement": {"margin": 4.0, "all methods": {"on_each_member's_sign": {"agree": 3, "disagree": 0}, "on_each_pair's_order": {"agree": 3, "disagree": 0}}, "PBE0-D3(BJ) against ωB97M-V": {"on_each_member's_sign": {"agree": 3, "disagree": 0}, "on_each_pair's_order": {"agree": 3, "disagree": 0}, "mean_difference": -0.0667, "mean_absolute_difference_as_percent_of_the_mean_size": 0.9, "mean_absolute_difference_in_changes_between_members_as_percent_of_their_mean_size": 2.5}, "r²SCAN-D4 against ωB97M-V": {"on_each_member's_sign": {"agree": 3, "disagree": 0}, "on_each_pair's_order": {"agree": 3, "disagree": 0}, "mean_difference": 0.3, "mean_absolute_difference_as_percent_of_the_mean_size": 1.9, "mean_absolute_difference_in_changes_between_members_as_percent_of_their_mean_size": 3.1}, "LC-ωPBE-D3(BJ) against ωB97M-V": {"on_each_member's_sign": {"agree": 3, "disagree": 0}, "on_each_pair's_order": {"agree": 3, "disagree": 0}, "mean_difference": -0.0333, "mean_absolute_difference_as_percent_of_the_mean_size": 1.5, "mean_absolute_difference_in_changes_between_members_as_percent_of_their_mean_size": 3.7}, "CCSD(T) against ωB97M-V": {"on_each_member's_sign": {"agree": 3, "disagree": 0}, "on_each_pair's_order": {"agree": 3, "disagree": 0}, "mean_difference": 0.2, "mean_absolute_difference_as_percent_of_the_mean_size": 1.3, "mean_absolute_difference_in_changes_between_members_as_percent_of_their_mean_size": 1.9}, "ωB97M-V in C-PCM against ωB97M-V": {"on_each_member's_sign": {"agree": 3, "disagree": 0}, "on_each_pair's_order": {"agree": 3, "disagree": 0}, "mean_difference": 1.07, "mean_absolute_difference_as_percent_of_the_mean_size": 10.8, "mean_absolute_difference_in_changes_between_members_as_percent_of_their_mean_size": 18.5}}}]}